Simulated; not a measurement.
{"formula": "V2O5", "space_group": "Cmcm", "property": "quasiparticle band gap", "method": {"name": "G₀W₀ from r²SCAN with the DFT code's correction for the incomplete basis, without phonons or spin–orbit coupling", "program": "The DFT code, with the basis correction from", "known_error": "In our tests on 28 compounds of Ti, V or Cr, G₀W₀ from r²SCAN with the basis correction and the self-energy's diagonal alone missed 9 measured band gaps by 0.3 eV on average (by 6% in the median) and by 0.9 at worst, and was too wide in 7 and too narrow in 2. It lay from 0.27 eV below to 2.61 eV above the 19 measured optical gaps, which excitons can lower, and differed from them by 32% in the median. Spin–orbit coupling was included in 24 of those tests."}, "notes": ["Excitons absorb light below this gap: by some tens of meV in a covalent semiconductor, by up to several tenths of an eV in an oxide, and by 1 to 4 eV where molecular ions or separate groups, such as NO₂⁻ or VO₄³⁻, hold them.", "Coordinates of k are in the reciprocal axes of the conventional cell."], "caution": "The crystal's structure or ground state is in some doubt; see the notes after the results.", "values": {"band_gap_eV": 3.68, "gap_type": "indirect", "valence_top_at": "near k = (0.33, 1, 0.33)", "conduction_bottom_at": "zone-boundary point k = (0, 1, 0)", "least_direct_gap_eV": 3.99, "least_direct_gap_at": "Γ", "numerical_error_eV": 0.25, "quasiparticle_weight_at_valence_top": 0.72, "quasiparticle_weight_at_conduction_bottom": 0.71, "gap_between_the_same_states_in_r²SCAN_eV": 2.49, "gap_between_the_same_states_with_bare_exchange_eV": 14.8}, "measured": ["Measured on V2O5 (Pmmn): band gap 2.4 eV.", "Measured on V2O5 (Pmmn): band gap 2.1 eV.", "Measured on V2O5 (Pmmn): band gap 2.06 eV (powder, diffuse reflectance).", "Measured on V2O5 (Pmmn): smallest direct gap 2.3 eV (powder, diffuse reflectance)."], "structure": {"cell": {"a": 3.529, "b": 9.737, "c": 11.371}, "sites": [["V", "8f", 0, 0.2031, 0.1047], ["O", "4c", 0, 0.2706, 0.25], ["O", "8f", 0, 0.0433, 0.1197], ["O", "8f", 0, 0.2506, 0.5682]], "relaxed_in": "r²SCAN+rVV10", "starting_structure": "a calculated one from the Alexandria database"}, "ground_state": {"method": "r²SCAN+rVV10", "program": "dft", "energy_above_hull_meV_per_atom": 58, "band_gap_eV": 2.49, "magnetic_order": "none"}, "notes_on_the_results": {"notes": ["G₀W₀ starts from r²SCAN without rVV10, whose gap on this structure is 2.49 eV.", "On 24 k-points, with the screening and the empty bands cut off at 100 eV, G₀W₀'s gap is an unconverged 3.96 eV between the final edge states. Extrapolating the mesh, from 12 and 24 points, changes that by −0.02 eV. The DFT code's own correction for the incomplete basis, taken from two further runs on that finer mesh, one without it and one with it and with the program's own choice of bands and screening cutoff, changes it by −0.26 eV. An edge lies between the mesh's points, where the correction is interpolated. The numerical error is about ±0.25 eV, mostly from the basis. The basis's share of that error isn't measured for this crystal, but is taken as 40% of the correction, and at least 0.25 eV.", "The compact d levels of V converge very slowly with the basis in GW, so where they form a band edge, the gap rests on the DFT code's correction for that basis, and may be off by a few tenths of an eV. Its accuracy isn't established for V, where the error may be larger.", "As is usual, this G₀W₀ takes only the self-energy's diagonal, and linearises the quasiparticle equation. The weights Z are from the runs without the basis correction.", "The DFT code gives the quasiparticle levels and their correction for the basis, and our own scripts extrapolate them in k-points and interpolate them onto a denser mesh of k-points.", "The remaining notes are on the crystal's structure and ground state.", "The crystal lies 58 meV per atom above another structure of this formula, one from our own calculations in space group P4/n.", "Another structure of this formula, a measured one (COD 2020756) in space group Pmmn, lies 44 meV per atom below the crystal."]}, "run_times": {"this_property": ["G₀W₀@r²SCAN quasiparticle energies with their ground state, 2 runs (14 atoms, 500 bands, 100 eV screening cutoff): 41 s (12 k-points) and 1.7 min (24 k-points) on 4 vCPUs (Intel Xeon).", "r²SCAN+rVV10 single point with band energies (14 atoms, 48 k-points, bands at 9 k-points): 6 s on 4 vCPUs (Intel Xeon).", "G₀W₀@r²SCAN quasiparticle energies without the basis correction, with their ground state (14 atoms, 24 k-points, 500 bands, 100 eV screening cutoff): 42 s on 4 vCPUs (Intel Xeon).", "G₀W₀@r²SCAN quasiparticle energies with the basis correction, with their ground state (14 atoms, 24 k-points, 352 bands, 101 eV screening cutoff): 40 s on 4 vCPUs (Intel Xeon).", "Together these used 16 vCPU-minutes."]}}